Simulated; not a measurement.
{"formula": "Mn3Al2Si3O12", "space_group": "Ia-3d", "property": "relaxed structure and ground state", "method": {"name": "RPBE", "program": "dft", "in_general": "The crystal is relaxed with density functional theory in a plane-wave PAW code, using RPBE, a GGA functional, with spin. DFT starts from a learned potential's guess (PET-MAD or PET-OMat) where that lies near the starting structure, and from the starting structure too where the guess goes far. A few collinear magnetic orders are tried wherever a moment survives, and the relaxation keeps the starting symmetry unless such an order lowers it. All this is at 0 K, for perfectly ordered crystals, without zero-point energy, spin–orbit coupling, a Hubbard U or long-range dispersion forces."}, "structure": {"cell": {"a": 11.84}, "sites": [["Mn", "24c", 0.125, 0, 0.25], ["Al", "16a", 0, 0, 0], ["Si", "24d", 0.375, 0, 0.25], ["O", "96h", 0.0346, 0.046, 0.6526]], "relaxed_in": "RPBE", "starting_structure": "a measured one from the Crystallography Open Database", "before_relaxation": {"space_group": "Ia-3d", "cell": {"a": 11.615}, "sites": [["Mn", "24c", 0.125, 0, 0.25], ["Al", "16a", 0, 0, 0], ["Si", "24d", 0.375, 0, 0.25], ["O", "96h", 0.0348, 0.0479, 0.6523]]}}, "values": {"volume_Å3_per_atom": 10.37, "density_g_per_cm3": 3.96, "formation_energy_eV_per_atom": -2.25, "band_gap_eV": 2.63, "least_direct_gap_eV": 2.66, "magnetic_order": "antiferromagnetic", "net_spin_moment_μB_per_formula_unit": 0.0, "largest_atomic_spin_moment_μB": 4.29}, "measured": ["Measured at 298 K: a = 11.615 Å (Rodehorst et al., American Mineralogist 87, 542, 2002; COD 9002692). The relaxed volume is 5.9% larger. In the measured cell, the relaxed fractional coordinates put every atom within 0.03 Å of its measured place."], "notes_on_the_results": {"notes": ["Relaxed Mn₃Al₂Si₃O₁₂: space group Ia-3d, 80 atoms in the primitive cell, 10.37 Å³ per atom, 3.96 g/cm³", "Neighbours: Mn has 8 O (4 at 2.28 and 4 at 2.47 Å). Al has 6 O at 1.93 Å [AlO₆ octahedron]. Si has 4 O at 1.66 Å [SiO₄ tetrahedron, angles 100 to 114°]. O has 1 Si at 1.66 Å, 1 Al at 1.93 Å (Si–O–Al 134°) and 2 Mn at 2.28 and 2.47 Å. The shortest Mn–Si distance is 2.96 Å, Mn–Al 3.31 Å, Al–Si 3.31 Å, Mn–Mn 3.63 Å and Si–Si 3.63 Å.", "Formation energy: −2.250 eV per atom, from α-Mn (space group I-43m, taken as ferrimagnetic, unlike the real metal), fcc Al (space group Fm-3m), Si (space group Fd-3m) and O₂ molecules.", "Magnetism: antiferromagnetic, with no net moment. Spins are opposed in 2/3 of the Mn–Mn pairs at 3.63 Å. The moments within atomic spheres, whose radii are about 0.4 of each atom's shortest bond and so grow with it, are Mn ±4.29; O ±0.04 and 0.00 μB.", "This is the lowest state found from 21 collinear starts. On the structure relaxed from parallel spins, rougher runs with fewer k-points give the states these energies in meV per Mn, by the share of Mn–Mn pairs that are opposed: this order (2/3 at 3.63 Å, 1/3 at 5.54 Å, all at 5.92 Å and half at 6.62 Å), −10.8; 2/3 at 3.63 Å, 1/3 at 5.54 Å, 2/3 at 5.92 Å and 2/3 at 6.62 Å, −10.7; 2/3 at 3.63 Å, 5/12 at 5.54 Å, 2/3 at 5.92 Å and half at 6.62 Å, −10.1; 2/3 at 3.63 Å, 1/3 at 5.54 Å, 2/3 at 5.92 Å and 1/3 at 6.62 Å, −10.0; parallel, 0. With the full k-points, and relaxed only where that promised a gain, this state lies 10.7 meV per Mn below parallel spins. Relaxing this order promised next to no gain, so its structure is the one to which the parallel start relaxed. The list leaves out further states, from −9.7 up.", "Band gap (RPBE): 2.63 eV, indirect, from N to Γ. The least direct gap is 2.66 eV, at N."]}, "run_times": {"this_calculation": ["The learned potential PET-OMat, first guess at the structure, which DFT may not use (80 atoms): 19 s on 4 vCPUs (Intel Xeon).", "RPBE single point, 12 runs (spin-polarised): from 12 s (80 atoms, 2×2×2 k-mesh, light settings) to 1.8 min (80 atoms, 4×4×4 k-mesh) on 16 vCPUs, summing to 6.6 min.", "RPBE single point, 14 runs (80 atoms, 2×2×2 k-mesh, spin-polarised, light settings): 24 to 37 s each on 4 vCPUs (AMD EPYC), summing to 7.3 min.", "RPBE relaxation (80 atoms, 3×3×3 k-mesh, spin-polarised, 7 steps): 25 s on 16 vCPUs (AMD EPYC).", "RPBE single point with band energies, 2 runs (80 atoms, 4×4×4 k-mesh, spin-polarised): 65 s (bands at 9 k-points) and 79 s (bands at 13 k-points) on 16 vCPUs (AMD EPYC).", "Together these used 3.0 vCPU-hours."]}}